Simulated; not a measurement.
{"formula": "KBiO2", "space_group": "C2/c", "property": "surface energy and band edges", "of": {"face": "(1 1 -1)", "termination": "K, with O at 0.58 Å beneath it as cut"}, "method": {"name": "r²SCAN on a slab, with HSE06 for the band edges that are marked so", "program": "dft", "known_error": "In our tests on ten faces, ionisation energies were on average 0.4 eV off in HSE06 and 0.8 in r²SCAN, and up to 1.1 and 1.7 too low (MgO), and seven faces' affinities 0.3 and 0.4 eV off on average, and up to 0.9 and 1.2; the surface energy is untested."}, "notes": ["The cut breaks 13.1 K–O (2.70 to 2.81 Å) bonds per nm², for the two new faces together.", "The slab is bare and stoichiometric. A learned potential (PET-OMat) chose its cut and starting positions, from which r²SCAN relaxed it, with its middle held. A reconstruction may have been missed."], "caution": "The crystal's structure or ground state is in some doubt; see the notes after the results.", "structure": {"cell": {"a": 7.855, "b": 7.963, "c": 6.602, "beta": 132.21}, "sites": [["K", "4e", 0, 0.1195, 0.25], ["Bi", "4e", 0, 0.6449, 0.25], ["O", "8f", 0.2167, 0.1854, 0.7768]], "relaxed_in": "r²SCAN", "starting_structure": "a measured one from the Crystallography Open Database", "slab": {"atoms": 32, "thickness_A": 20.0, "surface_cell": {"a": 5.59, "b": 5.97, "gamma": 66.3}}}, "values": {"surface_energy_J_per_m2": 0.3, "ionisation_energy_eV": 3.62, "electron_affinity_eV": 1.47, "ionisation_energy_hse06_eV": 4.02, "electron_affinity_hse06_eV": 1.3, "gap_at_face_eV": 2.15, "tensile_surface_stress_averaged_over_directions_N_per_m": 0.2, "outer_atoms_move_out_from_slab_middle_A": {"K": -0.13}}, "ground_state": {"method": "r²SCAN", "program": "dft", "energy_above_hull_meV_per_atom": 0, "magnetic_order": "none"}, "notes_on_the_results": {"notes": ["The values leave out spin–orbit coupling, which takes the crystal's gap from 2.15 to 2.10 eV, and can move both band edges.", "The remaining notes are on the crystal's structure and ground state.", "Its cell's c ends 11% longer than in the measured structure from which it began, which is beyond the usual error.", "Without spin–orbit coupling, a wide gap in r²SCAN of an oxide of Bi is typically within about 10% of the measured edge of absorption."]}, "run_times": {"this_property": ["The learned potential PET-OMat, first guess at the structure, which DFT may not use (8 atoms): 8 s on 4 vCPUs (AMD EPYC).", "The learned potential PET-OMat, screening and relaxations of candidate slabs, 3 runs (at most 128 atoms): from 49 s (1 face) to 3.3 min (12 faces) on 16 vCPUs (AMD EPYC), summing to 5.3 min.", "r²SCAN relaxation in a fixed cell, 2 runs (24 atoms, 9 k-points, cell with vacuum): 19 s (5 steps) and 42 s (4 steps) on 4 vCPUs (Intel Xeon).", "r²SCAN single point, 4 runs: from 4 s (8 atoms, 80 k-points) to 40 s (24 atoms, 16 k-points, cell with vacuum) on 4 vCPUs (Intel Xeon), summing to 75 s.", "r²SCAN relaxation in a fixed cell, 4 runs (9 k-points, cell with vacuum): from 11 s (24 atoms, 5 steps) to 60 s (40 atoms, 5 steps) on 16 vCPUs, summing to 1.8 min.", "r²SCAN single point, 4 runs (16 k-points, cell with vacuum): from 10 s (24 atoms) to 24 s (40 atoms) on 16 vCPUs, summing to 70 s.", "r²SCAN single point, 4 runs: from 4 s (8 atoms, 80 k-points) to 12 s (24 atoms, 9 k-points, cell with vacuum) on 4 vCPUs (AMD EPYC), summing to 36 s.", "r²SCAN single point with band energies, 3 runs (16 k-points, cell with vacuum): from 34 s (40 atoms, bands at 29 k-points) to 2.3 min (40 atoms, bands at 38 k-points) on 16 vCPUs, summing to 3.5 min.", "r²SCAN single point with band energies, 2 runs (8 atoms, bands at 1 k-point): 4 s (48 k-points) and 5 s (60 k-points) on 4 vCPUs (AMD EPYC).", "HSE06 single point with band energies (8 atoms, 60 k-points, bands at 1 k-point): 15 s on 16 vCPUs (Intel Xeon).", "HSE06 single point, 3 runs (24 atoms, cell with vacuum): from 24 s (6 k-points) to 42 s (9 k-points) on 16 vCPUs, summing to 98 s.", "Together these used 3.8 vCPU-hours.", "These runs were for 3 cuts of its faces together."]}}